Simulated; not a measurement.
{"formula": "Tl3Mn2PaTe6", "space_group": "C2/m", "property": "altermagnetism and spin splitting", "method": {"name": "r²SCAN+rVV10", "program": "dft", "known_error": "Its classing of a given order agreed with a second analysis for all 137 antiferromagnets in our tests, so it is as sure as the calculated order and structure."}, "notes": ["The values leave out spin–orbit coupling.", "The remaining notes are on the crystal's structure and ground state.", "Few compounds of Pa have been made, so a missing competing phase is likelier than usual.", "Without a U, the gap in r²SCAN+rVV10 of a compound with moments on an open d shell can be several times too narrow.", "With spin–orbit coupling a gap in r²SCAN+rVV10 is usually too narrow, so it needn't be nearer the real one than the gap without.", "r²SCAN+rVV10 can choose the wrong magnetic order, or give one to a crystal that really has none."], "values": {"is_altermagnet": false, "largest_spin_moment_within_a_sphere_μB": 4.43}, "structure": {"cell": {"a": 7.324, "b": 12.673, "c": 8.487, "beta": 106.75}, "sites": [["Tl", "2a", 0, 0, 0], ["Tl", "4g", 0, 0.3378, 0], ["Mn", "4h", 0, 0.1677, 0.5], ["Pa", "2d", 0, 0.5, 0.5], ["Te", "4i", 0.2265, 0, 0.7039], ["Te", "8j", 0.2386, 0.3297, 0.706]], "relaxed_in": "r²SCAN+rVV10", "starting_structure": "a calculated one from the Alexandria database"}, "ground_state": {"method": "r²SCAN+rVV10", "program": "dft", "energy_above_hull_meV_per_atom": 0, "magnetic_order": "antiferromagnetic"}, "notes_on_the_results": {"notes": ["In the calculated order, spins are opposed in all of the Mn–Mn pairs at 4.21 Å and in all at 4.25 Å. The real crystal's pattern can be another.", "It isn't an altermagnet, since an inversion takes one spin's atoms to the other's, which makes the two spins' bands the same at every k-point. None of the orders that were searched is one."]}}